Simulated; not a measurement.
{"material": "Fm-3m NiSi₂(110) on I4₁md TaAs(103)", "family": "joints between two conductors", "design": {"substrate": "TaAs", "film": "NiSi2", "fit": 1}, "method": "One abrupt interface between two stoichiometric slabs in vacuum, at 0 K, with the film strained to the substrate. Indices are on the axes of each space group's standard setting. Each crystal was relaxed beforehand in r²SCAN+rVV10 in VASP. The learned potential PET-MAD ranked its faces and endings, and with D3 chose the arrangement, and but for magnetic metals and some other magnets set the film's thinning and inner displacements and each slab's far face, which DFT holds as they are. r²SCAN+rVV10 in our DFT code (PAW, 480 eV, dipole correction) relaxed up to 6 Å on each side of the interface, and the same atoms of each slab alone, for up to three pairs of endings. The values are those of the pair with the highest work of separation less the cost of its two cuts, which is the potential's less what the bare slabs gain in DFT.", "check_against_measurements": {"summary": "The works were compared with published values for 30 pairs. The 6 pairs of solid elements, whose values rest on estimated surface energies, were 0.27 J/m² off (root mean square), but the 24 of a metal on a carbide, nitride or boride, mostly measured as liquid drops and then raised by 28% (the median by which the solid metals' calculated surface energies exceed their liquids' measured surface tensions), were 1.3 J/m² too high on average, and their differences hardly beat predicting none (1.15 against 1.26 J/m²). The work functions of 41 faces, nearly all of elements, were 0.31 eV off, and 0.11 eV too low on average. Works between other compounds, and the distance, are unchecked. About a fifth of the library was added after this comparison: most of its magnets, ordered alloys and semimetals, every crystal of over 24 atoms, and those with Pr, Nd or a noble gas.", "properties": {"work of separation": {"bar": "missed, with an error in a change of 1.18 J/m², against a bar of 0.45 and 1.44 for predicting no change", "least_change_taken_as_resolved": "1.45 J/m²"}, "contact potential": {"bar": "missed, with an error in a change of 0.41 eV, against a bar of 0.30 and 0.82 for predicting no change", "least_change_taken_as_resolved": "0.45 eV"}}}, "warnings": ["Nothing tests how far the two crystals would react in time, or whether this interface could be grown. Other faces, endings or oxygen contents can give very different values."], "caution": "Some of these results are doubtful; see the notes after them.", "substrate": {"formula": "TaAs", "space_group": "I4_1md", "lattice_lengths_A": [3.437, 3.437, 11.67], "face": "(103)", "cells_in_the_ending": 1, "outer_planes_before_relaxing": "As, TaAs at 0.6 Å, Ta at 1.3 Å, As at 2.6 Å", "on_the_relaxed_bare_face": "each element's outermost atom lies at a depth of 0.0 Å for As and 0.9 Å for Ta", "bare_work_function_eV": 4.88}, "film": {"formula": "NiSi2", "space_group": "Fm-3m", "lattice_lengths_A": [5.375, 5.375, 5.375], "face": "(110)", "cells_in_the_ending": 1, "outer_planes_before_relaxing": "NiSi₂, NiSi₂ at 1.9 Å", "on_the_relaxed_bare_face": "each element's outermost atom lies at a depth of 0.0 Å for Si and 0.1 Å for Ni", "note": "The lattice lengths are the unstrained crystal's, and the bare levels the strained film's.", "bare_work_function_eV": 4.69}, "fit": "4 cells of NiSi₂(110) on 3 of TaAs(103), with [1-11] along [3-3-1], in 80.3 Å² and 144 atoms; the film is strained by +2.5% and −4.1% in the plane and +1.2% along its normal", "values": {"work_of_separation_J_per_m2": 1.65, "shortest_distance_across_A": 2.27, "contact_potential_eV": -0.19}, "standard_errors": {}, "definitions": {"work_of_separation_J_per_m2": "The energy to part the interface into two relaxed slabs, with the film still strained.", "shortest_distance_across_A": "The shortest distance between an atom of the substrate and one of the film.", "contact_potential_eV": "The film's work function less the substrate's, on the bare faces that join."}, "search": ["the learned potential PET-MAD, with D3's dispersion, relaxed 32 placings, and has a work of separation of 1.82 J/m² for this one", "TaAs ends, before relaxing and in one cell of its face, in As, TaAs at 0.6 Å, Ta at 1.3 Å, As at 2.6 Å", "NiSi₂ ends, before relaxing and in one cell of its face, in NiSi₂, NiSi₂ at 1.9 Å"], "other_endings": [], "bonding": "shortest distance across 2.27 Å (Ni–As, the film's atom first); contacts within 1.17 times their covalent radii and 0.7 Å of both atoms' shortest: Ni–As 5.0 per nm² at 2.27–2.42 Å, Si–As 5.0 per nm² at 2.46–2.63 Å, Si–Ta 10.0 per nm² at 2.58–2.95 Å, Ni–Ta 3.7 per nm² at 3.02–3.07 Å", "structure": {"cell_A": [[-5.156, -7.787, 0.0], [5.156, -7.787, 0.0], [0.0, 0.0, 38.4]], "symbols": "Ta Ta As As Ta Ta As As Ta Ta As As Ta Ta As As Ta Ta As As Ta Ta As As Ta Ta As As Ta Ta As As Ta Ta As As Ta Ta As As Ta Ta As As Ta Ta As As Ta Ta As As Ta Ta As As Ta Ta As As Ni Si Si Ni Si Si Ni Si Si Ni Si Si Ni Si Si Ni Si Si Ni Si Si Ni Si Si Ni Si Si Ni Si Si Ni Si Si Ni Si Si Ni Si Si Ni Si Si Ni Si Si Ni Si Si Ni Si Si Ni Si Si Ni Si Si Ni Si Si Ni Si Si Ni Si Si Ni Si Si Ni Si Si Ni Si Si Ni Si Si Ni Si Si Ni Si Si", "substrate_atoms": 60, "positions_from_the_learned_potential_A": [[0.0, -5.39, 7.28], [-0.0, -1.85, 7.57], [-1.72, -7.25, 6.88], [-1.72, -3.66, 7.95], [0.0, -7.52, 9.07], [-0.0, -4.27, 9.91], [-0.0, -1.61, 10.02], [-1.72, -6.16, 10.58], [3.44, -9.88, 11.88], [-0.0, -6.56, 12.53], [0.0, -3.96, 12.53], [0.0, -0.63, 13.18], [-1.72, -4.38, 14.45], [3.44, -8.85, 15.12], [0.0, -6.26, 15.07], [-0.0, -2.9, 15.75], [-1.72, -6.75, 16.99], [-1.78, -3.32, 17.68], [3.45, -8.54, 17.76], [-0.0, -5.14, 18.11], [3.44, -5.39, 7.28], [-1.72, -9.64, 7.57], [1.72, -7.25, 6.88], [1.72, -3.66, 7.95], [3.44, -7.52, 9.07], [-1.72, -12.06, 9.91], [-1.72, -9.39, 10.02], [1.72, -6.16, 10.58], [-3.44, -9.88, 11.88], [3.44, -6.56, 12.53], [-1.72, -11.74, 12.53], [-1.72, -8.42, 13.18], [1.72, -4.38, 14.45], [-3.44, -8.85, 15.12], [3.43, -6.24, 15.07], [-1.71, -10.71, 15.74], [1.72, -6.75, 16.99], [1.77, -3.32, 17.68], [-3.45, -8.54, 17.76], [3.4, -5.27, 18.25], [-3.44, -5.39, 7.28], [1.72, -9.64, 7.57], [-0.0, -15.04, 6.88], [-0.0, -11.45, 7.95], [-3.44, -7.52, 9.07], [1.72, -12.06, 9.91], [1.72, -9.39, 10.02], [0.0, -13.95, 10.58], [-0.0, -9.88, 11.88], [-3.44, -6.56, 12.53], [1.72, -11.74, 12.53], [1.72, -8.42, 13.18], [-0.0, -12.17, 14.44], [-0.0, -8.87, 15.11], [-3.43, -6.24, 15.07], [1.71, -10.71, 15.74], [-0.0, -14.47, 16.96], [-0.0, -11.2, 17.71], [0.0, -8.53, 17.69], [-3.4, -5.27, 18.25], [-0.0, -5.51, 31.41], [-1.35, -3.57, 31.52], [1.34, -11.35, 31.52], [2.58, -11.37, 29.45], [1.3, -13.31, 29.6], [-1.3, -5.53, 29.6], [0.0, -5.53, 27.64], [-1.27, -3.58, 27.62], [1.27, -11.37, 27.62], [2.58, -11.37, 25.73], [1.3, -13.32, 25.73], [-1.29, -5.53, 25.73], [-0.0, -5.51, 23.85], [-1.32, -3.59, 23.81], [1.25, -11.36, 23.83], [2.44, -11.36, 21.91], [1.23, -13.33, 21.84], [-1.4, -5.54, 22.01], [0.0, -5.6, 20.34], [-1.25, -3.69, 20.18], [1.57, -10.93, 19.77], [-0.0, -1.62, 31.41], [3.81, -7.46, 31.52], [1.34, -7.46, 31.52], [2.58, -7.47, 29.45], [1.3, -9.42, 29.6], [3.85, -9.42, 29.6], [0.0, -1.64, 27.64], [3.89, -7.48, 27.62], [1.27, -7.48, 27.62], [2.58, -7.48, 25.73], [1.3, -9.43, 25.73], [3.86, -9.43, 25.73], [0.0, -1.68, 23.8], [3.89, -7.49, 23.83], [1.29, -7.47, 23.82], [2.63, -7.48, 21.94], [1.27, -9.34, 21.85], [3.84, -9.47, 21.91], [-0.01, -1.82, 20.07], [3.9, -7.62, 20.04], [1.38, -7.35, 19.84], [-0.0, -13.3, 31.41], [-1.35, -11.35, 31.52], [1.34, -3.57, 31.52], [-2.58, -11.37, 29.45], [1.3, -5.53, 29.6], [-1.3, -13.31, 29.6], [0.0, -13.32, 27.64], [-1.27, -11.37, 27.62], [1.27, -3.58, 27.62], [-2.58, -11.37, 25.73], [1.3, -5.53, 25.73], [-1.29, -13.32, 25.73], [-0.0, -13.33, 23.83], [-1.25, -11.36, 23.83], [1.32, -3.59, 23.8], [-2.44, -11.36, 21.91], [1.4, -5.54, 22.01], [-1.23, -13.33, 21.84], [-0.0, -13.5, 19.81], [-1.58, -10.91, 19.76], [1.24, -3.68, 20.17], [-0.0, -9.4, 31.41], [-1.35, -7.46, 31.52], [-3.82, -7.46, 31.52], [-2.58, -7.47, 29.45], [-3.86, -9.42, 29.6], [-1.3, -9.42, 29.6], [0.0, -9.42, 27.64], [-1.27, -7.48, 27.62], [-3.89, -7.48, 27.62], [-2.58, -7.48, 25.73], [-3.86, -9.43, 25.73], [-1.29, -9.43, 25.73], [0.0, -9.39, 23.82], [-1.29, -7.47, 23.82], [-3.89, -7.49, 23.83], [-2.63, -7.48, 21.94], [-3.84, -9.47, 21.91], [-1.27, -9.34, 21.86], [-0.0, -9.25, 19.94], [-1.38, -7.35, 19.83], [-3.91, -7.62, 20.04]], "relaxed_positions_A": [[0.0, -5.39, 7.28], [-0.0, -1.85, 7.57], [-1.72, -7.25, 6.88], [-1.72, -3.66, 7.95], [0.0, -7.52, 9.07], [-0.0, -4.27, 9.91], [-0.0, -1.61, 10.02], [-1.72, -6.16, 10.58], [3.44, -9.88, 11.88], [0.0, -6.56, 12.53], [0.0, -3.96, 12.53], [0.0, -0.63, 13.18], [-1.72, -4.37, 14.46], [3.44, -8.83, 15.13], [0.0, -6.25, 15.09], [-0.0, -2.89, 15.78], [-1.7, -6.75, 16.99], [-1.79, -3.31, 17.67], [3.44, -8.53, 17.8], [-0.0, -5.11, 18.12], [3.44, -5.39, 7.28], [-1.72, -9.64, 7.57], [1.72, -7.25, 6.88], [1.72, -3.66, 7.95], [3.44, -7.52, 9.07], [-1.72, -12.06, 9.91], [-1.72, -9.39, 10.02], [1.72, -6.16, 10.58], [-3.44, -9.88, 11.88], [3.44, -6.56, 12.53], [-1.72, -11.74, 12.53], [-1.72, -8.42, 13.18], [1.71, -4.37, 14.46], [-3.44, -8.83, 15.13], [3.43, -6.24, 15.09], [-1.7, -10.7, 15.75], [1.7, -6.75, 16.99], [1.78, -3.31, 17.67], [-3.44, -8.53, 17.8], [3.4, -5.27, 18.23], [-3.44, -5.39, 7.28], [1.72, -9.64, 7.57], [-0.0, -15.04, 6.88], [-0.0, -11.45, 7.95], [-3.44, -7.52, 9.07], [1.72, -12.06, 9.91], [1.72, -9.39, 10.02], [0.0, -13.95, 10.58], [0.0, -9.88, 11.88], [-3.44, -6.56, 12.53], [1.72, -11.74, 12.53], [1.72, -8.42, 13.18], [-0.0, -12.17, 14.43], [-0.0, -8.84, 15.1], [-3.43, -6.24, 15.09], [1.7, -10.7, 15.75], [-0.0, -14.48, 16.97], [-0.0, -11.22, 17.72], [0.0, -8.56, 17.73], [-3.4, -5.27, 18.23], [-0.01, -5.5, 31.48], [-1.35, -3.56, 31.59], [1.34, -11.34, 31.58], [2.57, -11.36, 29.52], [1.3, -13.3, 29.67], [-1.31, -5.52, 29.66], [-0.0, -5.52, 27.7], [-1.27, -3.57, 27.69], [1.27, -11.36, 27.69], [2.58, -11.37, 25.79], [1.29, -13.31, 25.79], [-1.3, -5.52, 25.8], [-0.0, -5.49, 23.89], [-1.32, -3.58, 23.85], [1.24, -11.35, 23.88], [2.44, -11.36, 21.96], [1.22, -13.29, 21.87], [-1.4, -5.52, 22.03], [-0.0, -5.55, 20.35], [-1.27, -3.64, 20.18], [1.52, -11.0, 19.83], [-0.01, -1.61, 31.48], [3.8, -7.45, 31.59], [1.34, -7.45, 31.58], [2.57, -7.46, 29.52], [1.3, -9.41, 29.67], [3.85, -9.41, 29.66], [-0.0, -1.63, 27.7], [3.88, -7.47, 27.69], [1.27, -7.47, 27.69], [2.58, -7.47, 25.79], [1.29, -9.42, 25.79], [3.86, -9.42, 25.8], [-0.0, -1.66, 23.88], [3.89, -7.48, 23.87], [1.29, -7.44, 23.84], [2.65, -7.45, 21.94], [1.27, -9.34, 21.9], [3.83, -9.46, 21.97], [-0.0, -1.79, 20.16], [3.92, -7.6, 20.03], [1.35, -7.34, 19.86], [-0.01, -13.29, 31.48], [-1.35, -11.34, 31.59], [1.34, -3.56, 31.58], [-2.58, -11.36, 29.52], [1.3, -5.52, 29.67], [-1.31, -13.3, 29.66], [-0.0, -13.31, 27.7], [-1.27, -11.36, 27.69], [1.27, -3.57, 27.69], [-2.58, -11.37, 25.79], [1.29, -5.52, 25.79], [-1.3, -13.31, 25.8], [-0.0, -13.33, 23.9], [-1.25, -11.35, 23.88], [1.32, -3.58, 23.85], [-2.44, -11.36, 21.96], [1.4, -5.52, 22.03], [-1.22, -13.29, 21.87], [0.0, -13.43, 19.85], [-1.53, -10.99, 19.83], [1.26, -3.64, 20.18], [-0.01, -9.4, 31.48], [-1.35, -7.45, 31.59], [-3.82, -7.45, 31.58], [-2.58, -7.46, 29.52], [-3.86, -9.41, 29.67], [-1.31, -9.41, 29.66], [-0.0, -9.42, 27.7], [-1.27, -7.47, 27.69], [-3.89, -7.47, 27.69], [-2.58, -7.47, 25.79], [-3.86, -9.42, 25.79], [-1.3, -9.42, 25.8], [-0.0, -9.37, 23.88], [-1.29, -7.44, 23.84], [-3.9, -7.48, 23.86], [-2.65, -7.46, 21.94], [-3.83, -9.46, 21.97], [-1.28, -9.34, 21.9], [-0.0, -9.25, 20.01], [-1.35, -7.34, 19.85], [-3.93, -7.6, 20.03]], "largest_force_eV_per_A": 0.024}, "notes_on_the_results": {"warnings": ["TaAs has few states at its Fermi level, which its faces, strain or doping can therefore move, and it's calculated without spin–orbit coupling."]}, "run_times": ["structure search with the learned potential PET-MAD and D3 (144 atoms): 214 s on 16 vCPUs (AMD EPYC).", "r²SCAN+rVV10 relaxation of a slab in our DFT code, 3 runs (60 to 144 atoms): 85 to 281 s each on 16 vCPUs (AMD EPYC).", "r²SCAN+rVV10 single point of a slab in our DFT code (144 atoms): 443 s on 60 vCPUs (AMD EPYC).", "r²SCAN+rVV10 single point of a slab in our DFT code, 2 runs (60 to 84 atoms): 219 to 244 s each on 16 vCPUs (AMD EPYC)."]}